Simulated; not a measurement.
{"formula": "MgAu2Sb", "space_group": "P4/mmm", "property": "relaxed structure and formation energy", "method": {"name": "r²SCAN", "program": "dft", "known_error": "On compounds other than oxides and halides in our tests, it missed measured formation enthalpies by 0.06 eV per atom and volumes by 1.6% on average. Its competing phases and elements may have used any of our builds. Put on one zero, their energies agreed within 0.13 meV per atom in nine of ten, but about one magnetic run in fifty ended in another state."}, "notes": ["The values with spin–orbit coupling rest on a further run, with no atom moved. All the others leave it out.", "The hull is built from a list of measured and predicted phases of these elements, in the same method. Most of those were relaxed by a learned potential and then loosely by DFT, which in a few left the potential's cell as it was.", "In our tests the cohesive energies of 22 transition metals missed by 0.4 eV per atom on average, and a compound carries its elements' errors in proportion.", "The states at the Fermi level are averaged over about 0.1 eV.", "The formation energy is relative to hcp Mg, fcc Au and rhombohedral Sb.", "Our list of phases has no other structure of this formula, so none was compared."], "values": {"formation_energy_eV_per_atom": -0.239, "energy_above_hull_meV_per_atom": 150, "cohesive_energy_eV_per_atom": 3.01, "band_gap_eV": 0.0, "states_at_fermi_level_per_eV_per_atom": 0.28, "unenhanced_sommerfeld_coefficient_mJ_per_K2_per_mol_of_atoms": 0.65, "density_g_per_cm3": 11.23, "volume_Å3_per_atom": 19.96, "magnetic_order": "none", "formation_energy_with_spin_orbit_eV_per_atom": -0.238, "band_gap_with_spin_orbit_eV": 0.0, "states_at_fermi_level_with_spin_orbit_per_eV_per_atom": 0.26, "dimensions_of_bonding": 3, "is_polar": false, "nearest_neighbours_Å": {"Au–Au": 2.73, "Mg–Sb": 2.88}, "neighbours": {"Mg": "2 Sb at 2.88 Å and 8 Au at 2.96 Å", "Au": "2 Au at 2.73 and 3.03 Å, 4 Mg at 2.96 Å and 4 Sb at 3.04 Å", "Sb": "2 Mg at 2.88 Å and 8 Au at 3.04 Å"}, "shortest_distances_of_other_pairs_Å": {"Mg–Mg": 3.72, "Sb–Sb": 3.72}, "lowest_mixture_of_other_formulas": [{"formula": "MgAuSb", "space_group": "F-43m", "share_of_atoms": 0.45, "formation_energy_eV_per_atom": -0.482, "structure_is_by_analogy": true}, {"formula": "MgAu3", "space_group": "Cmcm", "share_of_atoms": 0.4, "formation_energy_eV_per_atom": -0.408, "structure_is_from": "the Materials Project"}, {"formula": "AuSb2", "space_group": "Pa-3", "share_of_atoms": 0.15, "formation_energy_eV_per_atom": -0.059, "structure_is_from": "the Materials Project"}], "energy_above_that_mixture_meV_per_atom": 150}, "structure": {"cell": {"a": 3.722, "c": 5.763}, "sites": [["Mg", "1a", 0, 0, 0], ["Au", "2h", 0.5, 0.5, 0.2369], ["Sb", "1b", 0, 0, 0.5]], "relaxed_in": "r²SCAN", "before_relaxation": {"source": "a calculated one from the Alexandria database", "space_group": "Pmmm", "cell": {"a": 3.407, "b": 3.584, "c": 6.662}, "sites": [["Mg", "1a", 0, 0, 0], ["Au", "2t", 0.5, 0.5, 0.2171], ["Sb", "1c", 0, 0, 0.5]]}}, "notes_on_the_results": {"notes": ["DFT reaches this structure both by itself and after a learned potential has taken the relaxation's first steps. No distortion of lower symmetry was looked for, except any that an order of spins or orbitals brings, so the crystal may be unstable against one.", "The crystal's relaxation began in space group Pmmm with 4 atoms in the primitive cell, and ended within 0.03 Å of the higher symmetry of space group P4/mmm.", "No lower state came from starting with parallel spins."]}, "run_times": {"relaxation_and_ground_state": ["The learned potential PET-MAD, first guess at the structure, which DFT may not use (4 atoms): 9 s on 4 vCPUs (AMD EPYC).", "r²SCAN single point, 5 runs (4 atoms): from 8 s (120 k-points, spin-polarised) to 15 s (392 k-points, spin-polarised, light settings) on 4 vCPUs (Intel Xeon), summing to 51 s.", "r²SCAN relaxation, 4 runs (4 atoms): from 10 s (200 k-points, 3 steps) to 22 s (480 k-points, 8 steps) on 4 vCPUs (Intel Xeon), summing to 59 s.", "r²SCAN relaxation (4 atoms, 2,700 k-points, 6 steps): 19 s on 16 vCPUs (Intel Xeon).", "r²SCAN single point with band energies (4 atoms, 560 k-points, bands at 433 k-points): 18 s on 4 vCPUs (Intel Xeon).", "r²SCAN single point with density of states (4 atoms, 1,728 k-points): 30 s on 4 vCPUs (Intel Xeon).", "r²SCAN+SOC single point with density of states (4 atoms, 1,728 k-points): 33 s on 16 vCPUs (Intel Xeon).", "Together these used 25 vCPU-minutes."]}}